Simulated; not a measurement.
{"formula": "Hf3Zr3In2", "space_group": "Pmmm", "property": "plasma frequency and Fermi velocity", "method": {"name": "r²SCAN", "program": "The DFT code and BoltzTraP2 26.3.1", "known_error": "In our tests on 28 metals, its plasma frequencies missed the measured ones by 13% in the median and were mostly too high, most of all in the magnets Fe and FeSn, at 1.7 and 2.6 times the measured."}, "notes": ["BoltzTraP2 interpolated the bands from 1331 irreducible k-points. The sums over the Fermi surface are at 300 K, without spin–orbit coupling. The plasma frequency is Drude's, unscreened. All electrons are taken to have one mean free path λ, which isn't calculated. Correlations that make electrons heavier are left out."], "structure": {"cell": {"a": 4.43, "b": 4.442, "c": 8.904}, "sites": [["Hf", "1a", 0, 0, 0], ["Hf", "1c", 0, 0, 0.5], ["Hf", "1f", 0.5, 0.5, 0], ["Zr", "1h", 0.5, 0.5, 0.5], ["Zr", "2s", 0.5, 0, 0.2484], ["In", "2r", 0, 0.5, 0.249]], "relaxed_in": "r²SCAN", "starting_structure": "a calculated one from the Alexandria database"}, "values": {"plasma_frequency_eV": 3.4, "rms_fermi_velocity_1e5_m_per_s": 3.63, "resistivity_times_mean_free_path_1e-16_ohm_m2": 16.1, "lowest_plasma_frequency_eV": 3.24, "highest_plasma_frequency_eV": 3.57, "resistivity_times_mean_free_path_along_best_axis_1e-16_ohm_m2": 15.0, "resistivity_times_mean_free_path_along_worst_axis_1e-16_ohm_m2": 17.3}, "ground_state": {"method": "r²SCAN", "program": "dft", "energy_above_hull_meV_per_atom": 6, "magnetic_order": "none"}, "notes_on_the_results": {"notes": ["The plasma frequency is 3.57 eV along c, 3.38 along b and 3.24 along a, with a root mean square of 3.40. On their own k-mesh, these sums have 0.73 states per eV and atom at the Fermi level.", "The resistivity times λ is 15.0 × 10⁻¹⁶ Ω m² along c, 16.1 along b and 17.3 along a, with a harmonic mean of 16.1."]}, "run_times": {"this_property": ["r²SCAN single point with band energies (8 atoms, 280 k-points, bands at 92 k-points): 23 s on 4 vCPUs (AMD EPYC).", "r²SCAN single point with band energies, 6 runs (8 atoms, 280 k-points): from 9 s (bands at 212 k-points) to 32 s (bands at 1,331 k-points) on 16 vCPUs (AMD EPYC), summing to 1.9 min.", "BoltzTraP2, band interpolation and Boltzmann transport, 4 runs (8 atoms, 7 bands): from 3 s (92 irreducible k-points) to 10 s (1,331 irreducible k-points) on 4 vCPUs (AMD EPYC), summing to 20 s.", "Together these used 34 vCPU-minutes."]}}